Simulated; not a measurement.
{"series": "Crystals of M2(C7H13N2)2(Me)4 (C7H13N2 is CC(C)[N-]C1=NCCC1; Me is [CH3-])", "what_changes": "the metal M, or the crystal's form", "about": "These values are gathered from the members' own records, and the series may have further members that aren't given here. A pair of members is compared in the methods that have both. The methods disagree on it if two put it in opposite orders, each by more than any stated margin, and it's otherwise too close to tell if one is within that margin. Signs are counted likewise. A percentage is null where the mean size is within the margin. Agreement between methods doesn't show that they're right.", "quantities": [{"quantity": "the static energy of sublimation, in kJ/mol", "methods_and_checks": ["Plane-wave PAW DFT in VASP 6.6.1, at 520 eV, without spin–orbit coupling. rev-vdW-DF2 relaxed the crystal, with its cell and in its starting symmetry unless a mode at Γ proved clearly unstable, and the free molecule. r²SCAN-D4, r²SCAN+rVV10 and, in all but the dearest crystals, PBE0-D4 are single points on those structures. The compound is taken to stay this crystal and to evaporate whole: melting, other crystal forms, the loss of a ligand and decomposition weren't calculated, so a value doesn't show that it can be sublimed. In a check against measurements, rev-vdW-DF2 met our marks for enthalpies and temperatures, but missed our mark for changes between like compounds. They're mostly halides, carbonyls, cyclopentadienyls and β-diketonates, with no amide or alkoxide. Some vibrations, single points and gases' shapes were redone after its first scores. On 69 measured crystals the enthalpy's mean error was 13% in rev-vdW-DF2, 13% in r²SCAN-D4, 19% in r²SCAN+rVV10 and 11% in PBE0-D4, with biases of +8%, +3%, +17% and +3%. Part of that is the measurements', as two of one compound differ by 13% on average, in the 39 that have several. In rev-vdW-DF2 the change between 92 like pairs was off by 14 kJ/mol (81% of its mean size), with the right sign in 40 of the 53 changes of 10 kJ/mol or more. On 29, the kelvins at which a measured pressure is reached were off by 8%, 12%, 8% and 12%, in that order of methods, and the pressures by a mean 1.0, 1.6, 1.0 and 1.7 powers of ten. For the 16 metal-organics, hypothetical packings included, log10 of the calculated pressure over the measured one averaged +1.2, +1.9, +0.1 and +2.4, and 9 M(acac)3's entropies of sublimation were 12 to 20% too high, which r²SCAN+rVV10's high enthalpies offset. Hypothetical packings were off by 24% in 25 enthalpies and 15% in 6 temperatures, in rev-vdW-DF2. The worst temperature, ZrBr4's, was off by -44%."], "members": [{"member": "Al2(C7H13N2)2(Me)4 in P2_1/c, COD 7026205", "rev-vdW-DF2": 146.1, "r²SCAN-D4": 132.0, "r²SCAN+rVV10": 151.3, "PBE0-D4": 123.6}, {"member": "Ga2(C7H13N2)2(Me)4 in P2_1/c, hypothetical, packed as its analogue in COD 7026205", "rev-vdW-DF2": 139.4, "r²SCAN-D4": 130.9, "r²SCAN+rVV10": 147.0, "PBE0-D4": 125.8}, {"member": "In2(C7H13N2)2(Me)4 in P2_1/c, hypothetical, packed as its analogue in COD 7026205", "note": "In is larger than Al, and has few and small ligands here, so the real compound may well form bridges, and be far less volatile.", "rev-vdW-DF2": 139.1, "r²SCAN-D4": 127.9, "r²SCAN+rVV10": 146.6, "PBE0-D4": 123.4}], "agreement": {"margin": 2.0, "all methods": {"on_each_member's_sign": {"agree": 3, "disagree": 0}, "on_each_pair's_order": {"agree": 0, "disagree": 1, "too_close_to_tell": 2}}, "r²SCAN-D4 against rev-vdW-DF2": {"on_each_member's_sign": {"agree": 3, "disagree": 0}, "on_each_pair's_order": {"agree": 1, "disagree": 0, "too_close_to_tell": 2}, "mean_difference": -11.3, "mean_absolute_difference_as_percent_of_the_mean_size": 8.0, "mean_absolute_difference_in_changes_between_members_as_percent_of_their_mean_size": 80.0}, "r²SCAN+rVV10 against rev-vdW-DF2": {"on_each_member's_sign": {"agree": 3, "disagree": 0}, "on_each_pair's_order": {"agree": 2, "disagree": 0, "too_close_to_tell": 1}, "mean_difference": 6.77, "mean_absolute_difference_as_percent_of_the_mean_size": 4.8, "mean_absolute_difference_in_changes_between_members_as_percent_of_their_mean_size": 34.3}, "PBE0-D4 against rev-vdW-DF2": {"on_each_member's_sign": {"agree": 3, "disagree": 0}, "on_each_pair's_order": {"agree": 0, "disagree": 1, "too_close_to_tell": 2}, "mean_difference": -17.3, "mean_absolute_difference_as_percent_of_the_mean_size": 12.2, "mean_absolute_difference_in_changes_between_members_as_percent_of_their_mean_size": 127.1}}}, {"quantity": "the temperature at which the crystal's vapour pressure is 133 Pa, in K", "methods_and_checks": ["Plane-wave PAW DFT in VASP 6.6.1, at 520 eV, without spin–orbit coupling. rev-vdW-DF2 relaxed the crystal, with its cell and in its starting symmetry unless a mode at Γ proved clearly unstable, and the free molecule. r²SCAN-D4, r²SCAN+rVV10 and, in all but the dearest crystals, PBE0-D4 are single points on those structures. The compound is taken to stay this crystal and to evaporate whole: melting, other crystal forms, the loss of a ligand and decomposition weren't calculated, so a value doesn't show that it can be sublimed. Every method shares rev-vdW-DF2's harmonic vibrations. The crystal has no thermal expansion or disorder, which overstates the entropy of sublimation and the pressure. The gas is ideal, with one conformer and any mirror image. Above its melting point the real pressure is the liquid's, which is lower. In a check against measurements, rev-vdW-DF2 met our marks for enthalpies and temperatures, but missed our mark for changes between like compounds. They're mostly halides, carbonyls, cyclopentadienyls and β-diketonates, with no amide or alkoxide. Some vibrations, single points and gases' shapes were redone after its first scores. On 69 measured crystals the enthalpy's mean error was 13% in rev-vdW-DF2, 13% in r²SCAN-D4, 19% in r²SCAN+rVV10 and 11% in PBE0-D4, with biases of +8%, +3%, +17% and +3%. Part of that is the measurements', as two of one compound differ by 13% on average, in the 39 that have several. In rev-vdW-DF2 the change between 92 like pairs was off by 14 kJ/mol (81% of its mean size), with the right sign in 40 of the 53 changes of 10 kJ/mol or more. On 29, the kelvins at which a measured pressure is reached were off by 8%, 12%, 8% and 12%, in that order of methods, and the pressures by a mean 1.0, 1.6, 1.0 and 1.7 powers of ten. For the 16 metal-organics, hypothetical packings included, log10 of the calculated pressure over the measured one averaged +1.2, +1.9, +0.1 and +2.4, and 9 M(acac)3's entropies of sublimation were 12 to 20% too high, which r²SCAN+rVV10's high enthalpies offset. Hypothetical packings were off by 24% in 25 enthalpies and 15% in 6 temperatures, in rev-vdW-DF2. The worst temperature, ZrBr4's, was off by -44%."], "members": [{"member": "Al2(C7H13N2)2(Me)4 in P2_1/c, COD 7026205", "rev-vdW-DF2": 379.0, "r²SCAN-D4": 364.0, "r²SCAN+rVV10": 401.0, "PBE0-D4": 351.0}, {"member": "Ga2(C7H13N2)2(Me)4 in P2_1/c, hypothetical, packed as its analogue in COD 7026205", "rev-vdW-DF2": 350.0, "r²SCAN-D4": 351.0, "r²SCAN+rVV10": 383.0, "PBE0-D4": 348.0}], "agreement": {"margin": 5.0, "all methods": {"on_each_member's_sign": {"agree": 2, "disagree": 0}, "on_each_pair's_order": {"agree": 0, "disagree": 0, "too_close_to_tell": 1}}, "r²SCAN-D4 against rev-vdW-DF2": {"on_each_member's_sign": {"agree": 2, "disagree": 0}, "on_each_pair's_order": {"agree": 1, "disagree": 0}, "mean_difference": -7.0, "mean_absolute_difference_as_percent_of_the_mean_size": 2.2, "mean_absolute_difference_in_changes_between_members_as_percent_of_their_mean_size": 55.2}, "r²SCAN+rVV10 against rev-vdW-DF2": {"on_each_member's_sign": {"agree": 2, "disagree": 0}, "on_each_pair's_order": {"agree": 1, "disagree": 0}, "mean_difference": 27.5, "mean_absolute_difference_as_percent_of_the_mean_size": 7.5, "mean_absolute_difference_in_changes_between_members_as_percent_of_their_mean_size": 37.9}, "PBE0-D4 against rev-vdW-DF2": {"on_each_member's_sign": {"agree": 2, "disagree": 0}, "on_each_pair's_order": {"agree": 0, "disagree": 0, "too_close_to_tell": 1}, "mean_difference": -15.0, "mean_absolute_difference_as_percent_of_the_mean_size": 4.1, "mean_absolute_difference_in_changes_between_members_as_percent_of_their_mean_size": 89.7}}}]}